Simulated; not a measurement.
{"material": "amorphous Ge₃₅Sb₃₁Se₂₅S₉", "family": "infrared chalcogenide glasses", "design": {"base": "Ge", "second": "Se", "second_percent": 25, "third": "Sb", "third_percent": 31, "fourth": "S", "fourth_percent": 9}, "nominal_atomic_percent": {"Ge": 35.0, "S": 9.0, "Sb": 31.0, "Se": 25.0}, "method": "One cell of this glass, which learned potentials quenched from the melt and DFT then relaxed. One cell's values scatter about the glass's. The melts were cooled under a load, which was chosen to bring six trial glasses near their measured densities. So fast a quench leaves more disorder than a real glass has, and the composition may really crystallise or unmix. VASP then calculated the cells in r²SCAN+rVV10 at one k-point, without spin. A cell counts as relaxed if no force is over 0.15 eV/Å. A learned potential proposes how the ions follow a strain or a field, and directions in which it slides are pinned. That can leave one cell's modulus a fifth too high. The moduli are Voigt's averages, an upper bound. Neighbours are counted within 0.4 Å of the sum of their covalent radii but not across four-membered rings, and their means are over the atoms. The mean bond length averages each kind of bond's median. The formation energy is from the elements' crystals and molecules, whose runs had their own cutoff and k-meshes, with no correction. The electrons' responses are plain r²SCAN's. The spectrum is of independent electrons on a finer mesh, with the empty bands raised by HSE06's shift. Tauc's line is fitted where α is 100,000 to 400,000 per cm. The index is at 1550 nm, from that spectrum alone. The index leaves out the defects' absorption, below the Tauc gap or under 0.25 eV in r²SCAN. A nearly gapless cell's index can be a fifth from the others'.", "check_against_measurements": {"summary": "Against measurements on chalcogenide films and glasses, this method's mean error, and its root-mean-square error in a change, were: density 3% low and 4% (32 cases, and 1 with no value); Young's modulus 14% low and 20% (32 cases); index 7% high and 11% (18 cases); dielectric constant κ 4% high and 24% (8 cases, and 2 with no value); Tauc gap 22% low and 29% (27 cases). Over amorphous materials of all sorts, they were 1% high and 2% for 50 bond lengths, and 1% high and 13% for 53 coordination numbers. Between like materials the Tauc gap did no better than predicting no change. There were too few cases to judge dielectric constant κ. No formation energy or thermal conductivity was compared.", "properties": {"density": {"bar": "met", "least_change_taken_as_resolved": "10%"}, "Young's modulus": {"bar": "missed, with an error in a change of 20%, against a bar of 13% and 44% for predicting no change", "least_change_taken_as_resolved": "22%"}, "refractive index": {"bar": "missed, with an error in a change of 11%, against a bar of 3.5% and 22% for predicting no change", "least_change_taken_as_resolved": "13%"}, "mean bond length": {"bar": "missed, with an error in a change of 2.7% among films, against a bar of 2% and 22% for predicting no change", "least_change_taken_as_resolved": "4%"}, "mean coordination number": {"bar": "missed, with an error in a change of 13% (15% among films), against a bar of 10% and 69% for predicting no change", "least_change_taken_as_resolved": "17%"}}, "failed": {"Tauc gap, between like materials": "an error in a change of 29%, against a bar of 9% and 24% for predicting no change"}}, "atoms_in_the_cell": {"Ge": 34, "S": 9, "Sb": 30, "Se": 24}, "density_g_per_cm3": 5.058, "youngs_modulus_gpa": 33.035, "mean_coordination": 3.01, "mean_bond_length_angstrom": 2.571, "formation_energy_ev_per_atom": -0.043, "bulk_modulus_gpa": 25.341, "shear_modulus_gpa": 12.877, "failures": [], "structure_from_the_learned_potential": {"cubic_cell_side_angstrom": 13.899, "positions_angstrom": {"Ge": [[10.99, 10.048, 7.554], [2.912, 6.442, 1.34], [5.243, 0.696, 8.325], [2.001, 7.303, 5.254], [2.984, 6.548, 9.397], [2.502, 0.463, 10.631], [6.964, 9.129, 8.185], [3.525, 8.763, 6.666], [2.331, 12.654, 0.481], [1.315, 10.931, 12.901], [1.111, 2.812, 12.895], [11.951, 11.034, 0.736], [12.692, 13.016, 6.0], [13.489, 2.43, 4.64], [9.098, 13.732, 7.812], [5.543, 8.853, 10.166], [7.898, 1.955, 5.383], [2.881, 2.678, 9.704], [10.352, 0.487, 10.815], [8.217, 2.373, 1.858], [11.013, 8.349, 2.714], [8.228, 3.138, 9.175], [7.526, 1.196, 12.585], [0.989, 4.654, 2.04], [4.048, 9.845, 3.263], [12.617, 9.42, 11.304], [1.742, 3.349, 3.965], [6.46, 1.792, 10.347], [6.225, 11.686, 5.802], [4.972, 9.804, 13.441], [3.925, 10.875, 5.5], [4.196, 11.313, 1.305], [13.178, 0.886, 2.717], [12.086, 12.657, 11.5]], "S": [[5.712, 12.828, 1.986], [6.998, 11.363, 7.874], [7.149, 3.194, 3.621], [12.376, 13.034, 13.725], [9.349, 6.779, 3.239], [6.791, 2.806, 0.179], [10.098, 3.524, 1.503], [3.841, 2.405, 7.734], [2.652, 5.913, 11.556]], "Sb": [[8.595, 8.578, 12.863], [8.751, 5.587, 1.189], [11.306, 12.945, 3.697], [2.525, 13.045, 6.232], [5.731, 0.386, 5.683], [9.365, 6.934, 6.531], [2.981, 9.159, 9.284], [7.858, 10.813, 3.928], [12.197, 7.187, 9.942], [6.192, 7.595, 0.379], [13.222, 7.713, 5.42], [11.452, 4.118, 4.372], [10.079, 9.391, 5.137], [6.305, 8.415, 3.398], [9.488, 10.204, 1.23], [1.543, 13.411, 2.948], [13.413, 8.989, 8.031], [4.731, 3.705, 11.276], [6.346, 6.413, 11.198], [0.42, 3.565, 9.305], [3.625, 2.719, 13.83], [9.456, 8.414, 9.01], [7.485, 12.752, 0.227], [3.448, 5.012, 5.19], [5.857, 7.447, 6.368], [0.313, 5.172, 11.709], [0.335, 11.397, 10.409], [11.936, 5.613, 6.827], [3.55, 12.572, 8.935], [4.027, 0.099, 12.77]], "Se": [[5.177, 5.743, 8.74], [13.511, 2.838, 0.906], [4.538, 5.452, 2.863], [6.056, 10.771, 11.543], [10.611, 10.73, 11.343], [8.876, 0.11, 2.002], [8.673, 5.22, 10.237], [2.807, 9.05, 12.74], [7.703, 3.792, 6.931], [13.12, 11.088, 2.805], [9.831, 1.942, 12.556], [13.423, 9.318, 13.675], [10.366, 6.712, 13.428], [0.265, 1.056, 11.427], [1.402, 5.59, 7.915], [0.52, 11.381, 6.154], [10.164, 1.382, 5.212], [13.621, 1.195, 6.712], [12.992, 5.819, 2.899], [2.125, 8.35, 2.992], [11.338, 12.441, 7.985], [8.482, 13.082, 10.204], [10.408, 1.92, 8.824], [3.133, 1.623, 3.066]]}}, "structure_relaxed_by_dft": {"cubic_cell_side_angstrom": 13.971, "positions_angstrom": {"Ge": [[11.033, 10.026, 7.603], [2.951, 6.398, 1.362], [5.236, 0.744, 8.407], [2.039, 7.331, 5.285], [3.054, 6.585, 9.54], [2.461, 0.487, 10.733], [7.08, 9.397, 8.06], [3.563, 8.806, 6.646], [2.323, 12.667, 0.508], [1.245, 10.975, 12.988], [0.973, 2.79, 13.013], [12.008, 11.058, 0.777], [12.726, 13.08, 6.048], [13.671, 2.47, 4.829], [9.067, 13.734, 7.833], [5.556, 9.207, 10.007], [7.973, 1.943, 5.341], [2.908, 2.733, 9.857], [10.393, 0.38, 10.829], [8.212, 2.36, 1.773], [11.049, 8.421, 2.905], [8.411, 3.087, 9.169], [7.54, 1.158, 12.558], [1.035, 4.602, 2.165], [4.058, 9.859, 3.271], [12.707, 9.397, 11.411], [1.867, 3.347, 4.107], [6.515, 1.887, 10.347], [6.101, 11.896, 5.715], [4.913, 9.858, 13.367], [3.828, 10.964, 5.488], [4.213, 11.276, 1.26], [13.432, 0.911, 2.91], [12.127, 12.668, 11.562]], "S": [[5.845, 12.713, 1.908], [6.95, 11.644, 7.77], [7.176, 3.16, 3.58], [12.446, 13.043, 13.795], [9.427, 6.748, 3.341], [6.794, 2.761, 0.097], [10.058, 3.579, 1.431], [3.797, 2.439, 7.826], [2.633, 5.936, 11.68]], "Sb": [[8.673, 8.695, 13.027], [8.722, 5.64, 1.259], [11.474, 13.109, 3.663], [2.445, 13.162, 6.255], [5.705, 0.55, 5.733], [9.371, 6.911, 6.662], [2.938, 9.218, 9.241], [7.82, 10.942, 3.963], [12.349, 7.19, 10.014], [6.038, 7.504, 13.907], [13.317, 7.747, 5.468], [11.616, 4.155, 4.369], [9.94, 9.416, 5.248], [6.341, 8.457, 3.482], [9.533, 10.256, 1.349], [1.687, 13.456, 3.031], [13.493, 9.011, 8.116], [4.803, 3.775, 11.381], [6.729, 7.055, 11.023], [0.422, 3.643, 9.437], [3.529, 2.703, 13.83], [9.444, 8.471, 9.118], [7.621, 12.778, 0.14], [3.562, 5.054, 5.257], [5.966, 7.609, 6.32], [0.254, 5.287, 11.827], [0.301, 11.403, 10.467], [12.004, 5.627, 6.852], [3.489, 12.698, 8.999], [3.971, 0.099, 12.886]], "Se": [[5.32, 5.808, 9.128], [13.551, 2.721, 1.097], [4.618, 5.524, 2.909], [5.882, 11.058, 11.537], [10.678, 10.695, 11.46], [8.916, 0.117, 1.973], [9.028, 5.064, 10.095], [2.727, 9.085, 12.768], [7.804, 3.737, 6.924], [13.215, 11.161, 2.842], [9.893, 1.832, 12.578], [13.502, 9.338, 13.817], [10.273, 6.69, 13.444], [0.179, 1.036, 11.493], [1.536, 5.545, 7.999], [0.486, 11.435, 6.193], [10.259, 1.393, 5.255], [13.69, 1.152, 6.856], [13.151, 5.905, 2.954], [2.132, 8.363, 2.986], [11.321, 12.445, 7.959], [8.557, 13.001, 10.216], [10.537, 1.73, 8.823], [3.231, 1.623, 3.083]]}}, "run_times": ["melt and quench on a learned NEP in LAMMPS, and an anneal on PET-MAD-S 1.6, 6 runs (97 to 103 atoms): 1,100 to 1,210 s each on 4 vCPUs (AMD EPYC).", "r²SCAN+rVV10 relaxation in VASP, 6 runs (97 to 103 atoms): 847 to 1,423 s each on 16 vCPUs (AMD EPYC, Intel Xeon).", "r²SCAN response to a field in VASP, 3 runs (97 to 103 atoms): 1,468 to 2,233 s each on 16 vCPUs (Intel Xeon).", "r²SCAN+rVV10 force constants in VASP, 3 runs (97 to 103 atoms): 331 to 763 s each on 16 vCPUs (AMD EPYC, Intel Xeon).", "r²SCAN+rVV10 elastic constants in VASP, 6 runs (97 to 103 atoms): 843 to 1,331 s each on 16 vCPUs (AMD EPYC, Intel Xeon).", "HSE06 levels in VASP, 4 runs (97 to 103 atoms): 147 to 238 s each on 16 vCPUs (AMD EPYC, Intel Xeon).", "r²SCAN optical spectrum in VASP, 4 runs (97 to 103 atoms): 411 to 827 s each on 16 vCPUs (AMD EPYC, Intel Xeon).", "r²SCAN response to a field in VASP, with no result: 67 s on 16 vCPUs (AMD EPYC)."]}